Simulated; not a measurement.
{"formula": "ZnGaSnSb3", "space_group": "Imm2", "property": "Seebeck coefficient against doping and temperature", "of": {"carriers": "holes"}, "method": {"name": "Boltzmann equation at a constant relaxation time, on r²SCAN's bands with spin–orbit coupling and without rVV10", "program": "The DFT code and BoltzTraP2 26.3.1", "known_error": "In our tests on six undoped semimetals at 300 K, it had the wrong sign in four, and missed the measured coefficients by 9 to 177 μV/K. In later tests with the DFT code on ScAs and WSi₂, whose bands overlap by over 1 eV, it had the right signs, and missed their small coefficients by up to 7 μV/K. In our tests on 18 doped crystals with gaps under 1 eV in r²SCAN, it missed 76 measured coefficients by 24 μV/K in the median, and nine in ten by under 100. Our checks add no k-points between the lines that a note describes, so a value can occasionally be off by several times what they show, above all where many bands cross near an edge, as in a supercell."}, "notes": ["The undoped values hang on the gap, and the coefficient above all on the assumption that electrons and holes have the same relaxation time.", "Each mass is that of one parabolic band with as many holes and the same conductivity or Seebeck coefficient. Those are of the holes alone, and count the undoped crystal's own among them.", "The values without an axis are for grains of all orientations side by side.", "While one sign of carrier conducts, the coefficient depends on how the relaxation time changes with energy, and not on its length. The second set of values has scattering in proportion to the density of states, which in doped crystals missed measurements by more, nearly always falling short, and sometimes had the wrong sign.", "Doping only moves the Fermi level in the static crystal's bands, which is crude at 10²¹ per cm³. Phonon drag and polarons are left out, and whether the crystal can be so doped or so heated isn't calculated."], "caution": "Some of these results are doubtful; see the notes after them.", "values": {"net_doping_per_cm3": [1e+18, 1e+19, 1e+20, 1e+21], "seebeck_coefficient_microvolt_per_K": {"300 K": [null, 109, 71, null], "600 K": [null, null, 122, null], "900 K": [-93, -70, 106, 81]}, "seebeck_coefficient_with_scattering_by_density_of_states_microvolt_per_K": {"300 K": [null, null, null, null], "600 K": [null, -19, null, null], "900 K": [-55, -46, 25, 7]}, "seebeck_coefficient_by_axis_microvolt_per_K": {"a": {"300 K": [null, null, null, null], "600 K": [null, null, 130, null], "900 K": [-122, -100, 100, 83]}, "b": {"300 K": [null, null, 66, null], "600 K": [null, null, 116, null], "900 K": [-87, -65, 104, 87]}, "c": {"300 K": [null, null, 70, null], "600 K": [-70, -9, 122, null], "900 K": [-67, -43, 116, 70]}}, "conductivity_over_relaxation_time_1e18_per_ohm_m_s": {"300 K": [null, null, 7.7, null], "600 K": [3.4, 3.2, 7.7, null], "900 K": [7.3, 7.0, 8.8, 54]}, "conductivity_over_relaxation_time_by_axis_1e18_per_ohm_m_s": {"a": {"300 K": [null, null, 6.4, null], "600 K": [3.2, null, 6.4, null], "900 K": [7.2, 6.8, 7.7, 49]}, "b": {"300 K": [null, null, 9.6, null], "600 K": [4.2, 4.0, 9.5, null], "900 K": [8.8, 8.5, 11, 64]}, "c": {"300 K": [null, 1.3, 7.2, null], "600 K": [2.8, 2.8, 7.1, null], "900 K": [6.0, 5.8, 7.9, 48]}}, "undoped_seebeck_coefficient_microvolt_per_K": {"300 K": null, "600 K": null, "900 K": -95}, "undoped_seebeck_coefficient_with_scattering_by_density_of_states_microvolt_per_K": {"300 K": null, "600 K": null, "900 K": null}, "undoped_seebeck_coefficient_by_axis_microvolt_per_K": {"a": {"300 K": null, "600 K": null, "900 K": -124}, "b": {"300 K": null, "600 K": null, "900 K": -90}, "c": {"300 K": -33, "600 K": -76, "900 K": -69}}, "undoped_conductivity_over_relaxation_time_1e18_per_ohm_m_s": {"300 K": null, "600 K": 3.4, "900 K": 7.4}, "undoped_conductivity_over_relaxation_time_by_axis_1e18_per_ohm_m_s": {"a": {"300 K": null, "600 K": 3.2, "900 K": 7.2}, "b": {"300 K": null, "600 K": 4.2, "900 K": 8.9}, "c": {"300 K": 0.81, "600 K": 2.9, "900 K": 6.0}}, "undoped_carriers_of_each_sign_per_cm3": {"300 K": 2.8e+18, "600 K": 1.3e+19, "900 K": 3.2e+19}, "fermi_level_below_the_valence_band_top_eV": {"300 K": [0.02, 0.06, 0.19, null], "600 K": [0.02, 0.04, 0.17, null], "900 K": [0.02, 0.03, 0.14, 0.5]}, "conductivity_mass_in_electron_masses": {"300 K": [null, null, 0.36, null], "600 K": [0.32, 0.33, 0.38, null], "900 K": [0.37, 0.37, 0.4, 0.52]}, "seebeck_mass_in_electron_masses": {"300 K": [null, 0.31, 0.52, null], "600 K": [null, null, 0.56, null], "900 K": [0.55, 0.55, 0.62, 0.94]}, "highest_power_factor_over_relaxation_time_1e10_W_per_m_K2_s": {"300 K": null, "600 K": null, "900 K": 35}, "doping_at_that_power_factor_per_cm3": {"300 K": null, "600 K": null, "900 K": 9e+20}, "seebeck_coefficient_at_that_power_factor_microvolt_per_K": {"300 K": null, "600 K": null, "900 K": 83}, "with_a_coefficient_of_at_least_100_microvolt_per_K": {"highest_power_factor_over_relaxation_time_1e10_W_per_m_K2_s": {"300 K": null, "600 K": null, "900 K": 34}, "doping_at_that_power_factor_per_cm3": {"300 K": null, "600 K": null, "900 K": 6e+20}, "seebeck_coefficient_at_that_power_factor_microvolt_per_K": {"300 K": null, "600 K": null, "900 K": 100}}, "gap_of_these_bands_eV": 0.0}, "structure": {"cell": {"a": 4.409, "b": 4.43, "c": 18.604}, "sites": [["Zn", "2a", 0, 0, 0], ["Ga", "2a", 0, 0, 0.3469], ["Sn", "2a", 0, 0, 0.6698], ["Sb", "2b", 0, 0.5, 0.265], ["Sb", "2b", 0, 0.5, 0.5769], ["Sb", "2b", 0, 0.5, 0.9253]], "relaxed_in": "r²SCAN+rVV10", "starting_structure": "a calculated one, made by putting other elements into a structure from the Materials Project or the Crystallography Open Database and relaxing it with the learned potential PET-OMat"}, "ground_state": {"method": "r²SCAN+rVV10", "program": "dft", "energy_above_hull_meV_per_atom": 32, "magnetic_order": "none"}, "notes_on_the_results": {"notes": ["The undoped crystal's own electrons and holes change the coefficient by 10 μV/K or more up to 10¹⁹ per cm³ at 300 K, up to 10²⁰ at 600 K and up to 10²⁰ at 900 K, and the second set's often at heavier doping and lower temperature too. Those values, of which some even have their sign reversed, hang on the gap, and on giving electrons and holes the same relaxation time. r²SCAN can close a real gap.", "The bands have next to no gap or overlap, against a gap or overlap of under 0.05 eV without spin–orbit coupling. A narrow gap or an overlap can change much with the method, and these results with it.", "Within 0.3 eV of their top, the valence bands have maxima at a point near k = (0.01, 0, 0.11) (2 valleys). Here k is in the reciprocal axes of the conventional cell. Valleys with a barrier of under 15 meV between them count as one. Where two bands cross, the interpolation can make the crossing look like a valley.", "The sums count the calculated bands' states within 1.2 eV of the band edges, with BoltzTraP2's limit on the Fermi function's argument (fd._FD_XMAX) set to 60. For the second set, our script finds the mean squared velocity at each energy in bins of 0.005 meV, on up to eight randomly shifted k-meshes.", "BoltzTraP2 interpolated the bands from 2,139 k-points that symmetry leaves distinct, and misses further points near the edges by about 1 meV. The crystal's lattice planes lie up to 9.3 Å apart, so each k-point near a band edge was put on a line of 16 across the zone, at right angles to those planes. As a check, the sums were repeated with lines of half as many, and with a Fourier series that is smoother from one line to the next, and on a coarser mesh of the interpolated bands, each time with other random shifts. That changes the given tables of Seebeck coefficients and conductivities by 5% or less, with a coefficient's size taken as at least 86 μV/K and at most 500. Any that it changes by over 5%, or doesn't give, is null, as is an axis's coefficient wherever its conductivity is. So is any mass or power factor that rests on one, or itself changes by over 10%, or whose best doping isn't settled.", "If the real crystal has a gap, even HSE06 may leave it too narrow or closed, since the structure was relaxed without one, which can move the bonds that set it.", "A Seebeck coefficient is also null where the Fermi level would lie over 0.5 eV beyond the gap, which wasn't calculated.", "The highest power factor is sought among the dopings of 10¹⁷ to 10²¹ per cm³ that give the coefficient the carriers' own sign, and leave the Fermi level within 0.5 eV of the gap. At 900 K its coefficient is under 100 μV/K in size, so the carriers' own conduction of heat would leave a poor thermoelectric.", "The remaining notes are on the crystal's structure and ground state.", "The ground state's bands, in r²SCAN+rVV10, touch or overlap only slightly, and that functional can close a real gap."]}, "run_times": {"this_property": ["r²SCAN single point (6 atoms, 48 k-points): 5 s on 4 vCPUs (Intel Xeon 6975P-C).", "r²SCAN single point (6 atoms, 512 k-points): 22 s on 4 vCPUs (AMD EPYC).", "r²SCAN single point with band energies, 2 runs (6 atoms, 243 k-points): 10 s (bands at 220 k-points) and 17 s (bands at 627 k-points) on 16 vCPUs (AMD EPYC).", "r²SCAN single point with band energies (6 atoms, 243 k-points, bands at 14 k-points): 12 s on 4 vCPUs (AMD EPYC).", "r²SCAN+SOC single point with band energies, 4 runs (6 atoms, 320 k-points): from 22 s (bands at 49 k-points) to 47 s (bands at 252 k-points) on 16 vCPUs (AMD EPYC), summing to 2.4 min.", "r²SCAN+SOC single point with band energies, 7 runs (6 atoms, 320 k-points): from 7.0 min to 8.3 min (both of those: bands at 225 k-points) on 4 vCPUs (Intel Xeon), summing to 54 min.", "BoltzTraP2, band interpolation and Boltzmann transport, 4 runs (6 atoms, 12 bands): from 69 s (1,662 irreducible k-points) to 2.8 min (2,139 irreducible k-points) on 4 vCPUs (AMD EPYC), summing to 7.5 min.", "BoltzTraP2, band interpolation and search for valleys (6 atoms, 12 bands, 571 irreducible k-points): 18 s on 4 vCPUs (AMD EPYC).", "Together these used 4.9 vCPU-hours."]}}